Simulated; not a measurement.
{"formula": "CsBiSiS4", "space_group": "P2_1/c", "property": "refractive index and optical absorption", "method": {"name": "r²SCAN+rVV10 by independent particles, moved to HSE06's gap, without excitons, local fields, phonons or spin–orbit coupling", "program": "dft", "known_error": "In our tests on 54 crystals with direct gaps over 1.2 eV, it missed the refractive index measured below the gap by 3% on average, while Abbe numbers were about a quarter too high, and absorption near the edge was often only half the measured."}, "notes": ["If p, d or f levels of Bi form a band edge, spin–orbit coupling mixes them, which can brighten a weak or forbidden transition, though not one that parity forbids, and can shrink the spread between polarisations.", "The onsets share the error of HSE06's gap. In our tests on 56 compounds of Tl, Pb or Bi, HSE06 without spin–orbit coupling missed the measured gap by 0.5 eV on average, and was usually too wide.", "Coordinates of k are in the reciprocal axes of the conventional cell.", "The remaining notes are on the crystal's structure and ground state.", "Without spin–orbit coupling, the gap in r²SCAN+rVV10 of a compound of Pb, Bi or Po can be far wider than the real one, as it is in PbTe and Bi₂Te₃.", "With spin–orbit coupling a gap in r²SCAN+rVV10 is usually too narrow, so it needn't be nearer the real one than the gap without."], "caution": "Some of these results are doubtful; see the notes after them.", "structure": {"cell": {"a": 9.348, "b": 6.856, "c": 12.892, "beta": 109.01}, "sites": [["Cs", "4e", 0.0676, 0.2492, 0.3917], ["Bi", "4e", 0.448, 0.6606, 0.6307], ["Si", "4e", 0.3244, 0.7492, 0.3482], ["S", "4e", 0.1888, 0.7436, 0.4506], ["S", "4e", 0.2844, 0.5172, 0.2341], ["S", "4e", 0.2929, 0.4887, 0.756], ["S", "4e", 0.4406, 0.2169, 0.0533]], "relaxed_in": "r²SCAN+rVV10", "starting_structure": "a measured one from the Crystallography Open Database"}, "values": {"refractive_index_at_long_wavelengths": 2.4, "electronic_permittivity": 5.77, "refractive_index_at_589_nm": 2.56, "refractive_index_at_589_nm_by_polarisation": {"nearly perpendicular to the bc plane": 2.48, "along b": 2.56, "at 9° from c": 2.65}, "birefringence_at_long_wavelengths": 0.12, "birefringence_at_589_nm": 0.161, "abbe_number": 11, "onset_of_direct_absorption_at_1_per_μm_eV": 3.39, "onset_above_band_gap_eV": 0.24, "onset_of_direct_absorption_at_10_per_μm_eV": 3.48, "direct_absorption_at_589_nm_per_μm": 0, "efficiency_of_an_ideal_solar_cell_0.5_μm_thick_by_direct_absorption_percent": 1.9}, "ground_state": {"method": "r²SCAN+rVV10", "program": "dft", "energy_above_hull_meV_per_atom": 0, "magnetic_order": "none"}, "notes_on_the_results": {"notes": ["Every transition is moved up by 0.52 eV, which makes the least direct gap 3.26 eV, as in HSE06. The band gap in HSE06 is 3.15 eV, and without phonons nothing is absorbed between the two.", "The transition across r²SCAN+rVV10's least direct gap, at the zone-boundary point k = (0.5, 0, 0), is weak: its Kane energy 2|p|²/m is 0.28 eV, as a mean over polarisations. The first transition at that point whose mean Kane energy is 1 eV or more lies 0.21 eV higher.", "Some polarisation reaches 1 per μm at 3.30 eV, and at 3.43 eV all of them do, a spread of 0.13 eV. The first polarisation lies along b and the last at 48° from a, 90° apart.", "Up to 10 eV, the mean ε₂, smoothed by 0.1 eV, has peaks of 10 at 4.4 eV and 6.4 at 7.1 eV.", "Sunlight (AM1.5G) offers 1.2 mA/cm² above the band gap of 3.15 eV, of which a film 500 nm thick on a mirror, with no reflection at its front, absorbs 0.7 by direct transitions. With only the radiative loss of a perfect absorber with that gap, a film's efficiency would be 1.9%.", "Spin–orbit coupling, which is left out, narrows the least direct gap by 0.54 eV, and may move the onsets by as much. The Abbe number would be lower, with the edge so near to blue light. A solar cell's efficiency could be far from this one."]}, "run_times": {"this_property": ["HSE06 single point with band energies (28 atoms, 12 k-points, bands at 8 k-points): 48 s on 32 vCPUs (AMD EPYC).", "r²SCAN+rVV10 single point with independent-particle optics, 2 runs (28 atoms, 24 k-points): 28 s (1 k-point for the optics, 59 empty bands) and 18 min (139 empty bands, k·p interpolation between the k-points) on 16 vCPUs (AMD EPYC).", "Together these used 5.4 vCPU-hours."]}}